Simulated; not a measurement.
{"formula": "Ba3Sr2InAl5", "space_group": "P-6m2", "property": "orbital make-up of the electronic states", "method": {"name": "r²SCAN, with Löwdin's projections of the states", "program": "our DFT code", "known_error": "In our tests on 61 crystals, our DFT code and VASP agreed within 0.05 eV on a centre and 1 point on a share nine times in ten, but another choice of orbitals often changes a share by 10 to 60% of itself, and typically moves a centre by 0.1 eV, or by 0.3 for an early metal's d and 0.7 for a metal's p."}, "notes": ["Our DFT code projects the states on free atoms' orbitals, made orthogonal by Löwdin's method, and our own script averages over energy, so counts and shares are approximate.", "A shell's centre is the mean energy of the middle 80% of its filled states, over all its element's atoms, and its marks are the means around their 10% and 90% points. Its count includes its share of the bonds, so a formally empty shell has one too.", "Energies are from the Fermi level, and states are counted down to −17 eV. A shell may have gaps between its marks, so its centre is a mean and needn't be a level. Weight in a distant band can pull a mark far out, and the centre too.", "Densities of states are of both spins, and are converged to about 5%, except beside narrow peaks and in dips. Those at the Fermi level are averaged over about 0.1 eV, so beside a steep edge they take in its tail.", "The rest of the states lies in shells that aren't named, such as most elements' outer s, or in no orbital, as between the atoms. Most metals' empty p shells aren't projected on, so their neighbours' counts and shares take in part of that weight.", "The empty d shells of Ba and Sr are projected on for the shares, and not for the counts.", "The d shells of Ba and Sr are wide enough to take in part of the neighbours' states, so their weight at the Fermi level can be too high.", "These states are calculated without spin–orbit coupling, which would split Ba 5p and In 5p."], "caution": "The crystal's structure or ground state is in some doubt; see the notes after the results.", "values": {"filled_shells": {"Ba 5p": {"electrons_per_atom": 5.9, "centre_eV": -14.18, "lower_mark_eV": -14.5, "upper_mark_eV": -13.7}, "In 5s": {"electrons_per_atom": 1.6, "centre_eV": -4.84, "lower_mark_eV": -5.2, "upper_mark_eV": -4.1}, "In 5p": {"electrons_per_atom": 3.3, "centre_eV": -0.71, "lower_mark_eV": -2.4, "upper_mark_eV": -0.1}, "Al 3p": {"electrons_per_atom": 2.6, "centre_eV": -2.3, "lower_mark_eV": -6.1, "upper_mark_eV": -0.5}}, "states_at_the_fermi_level_per_eV_per_atom": 0.52, "mean_states_per_eV_per_atom_in_ranges_from_the_fermi_level": {"−1.5 to 0 eV": 0.68, "−0.3 to 0 eV": 0.64, "0 to 0.3 eV": 0.51, "0 to 1.5 eV": 0.57}, "shares_at_the_fermi_level_percent": {"Al 3p": 28, "In 5p": 24, "Ba 5d": 23, "Sr 4d": 15, "the rest": 10}, "states_at_the_fermi_level_per_eV_per_atom_of_its_element": {"Ba 5d": 0.44, "Sr 4d": 0.43, "In 5s": 0.007, "In 5p": 1.37, "Al 3p": 0.32}}, "structure": {"cell": {"a": 5.958, "c": 11.273}, "sites": [["Ba", "1a", 0, 0, 0], ["Ba", "2h", "1/3", "2/3", 0.2034], ["Sr", "2i", "2/3", "1/3", 0.3352], ["In", "1e", "2/3", "1/3", 0], ["Al", "2g", 0, 0, 0.3193], ["Al", "3k", 0.174, 0.826, 0.5]], "relaxed_in": "r²SCAN", "starting_structure": "a calculated one from the Open Quantum Materials Database"}, "ground_state": {"method": "r²SCAN", "program": "our DFT code", "energy_above_hull_meV_per_atom": 8, "magnetic_order": "ferromagnetic"}, "notes_on_the_results": {"notes": ["Within 1.5 eV of the Fermi level the density of states, per eV and atom and averaged over about 0.1 eV, is highest (0.92) at −1.15 eV. It stays above half of that from −1.53 to +0.23 eV, which reaches beyond those 1.5 eV. Within 1.5 eV of the Fermi level it is lowest (0.34) at +0.40 eV.", "The remaining notes are on the crystal's structure and ground state.", "DFT often gives a metal weak moments that the real one lacks, so this one's may not be real."]}, "run_times": {"this_property": ["Our DFT code, r²SCAN single point with density of states, 2 runs (11 atoms, 196 k-points, 1,014-point k-mesh for the density of states, spin-polarised): 69 to 74 s each on 16 vCPUs (AMD EPYC).", "Of these, the runs added for the analysis of the shells (methods run: r²SCAN) used 18 vCPU-minutes.", "Of these, the runs added for the analysis of the Fermi level (methods run: r²SCAN) used 20 vCPU-minutes.", "A calculation may also rest on runs that weren't added for it."]}}